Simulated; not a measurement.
{"formula": "Ba9Y2Si6O24", "space_group": "R-3", "property": "dielectric response", "method": {"name": "r²SCAN perturbation theory, at 0 K", "program": "dft", "known_error": "In our tests against measurements, in r²SCAN, electronic permittivities of main-group and closed-shell compounds were typically 4% too high (65 crystals), and static ones from 20 to 40 were 16% off (20, mostly measured at room temperature)."}, "notes": ["The indices and the reflectance, at normal incidence, hold well below the gap and above the vibrations, and the polarisability is by Clausius and Mossotti's relation. A single permittivity is a mean over directions, and the single index and the reflectance follow from the mean electronic permittivity. The principal indices are listed lowest first, and the birefringence is their spread.", "Tensors have x along a and y in the plane of a and b, and a Born tensor is that of the atom at its site's listed position, with a row for each direction of the field. An element's sites are numbered in the structure's order.", "The listed frequencies are harmonic, at Γ and transverse, with each degenerate set given once. Stability away from Γ wasn't calculated.", "The remaining notes are on the crystal's structure and ground state.", "The gap in r²SCAN is typically 20 to 30% too narrow, by our tests."], "structure": {"cell": {"a": 10.039, "c": 22.222}, "sites": [["Ba", "3a", 0, 0, 0], ["Ba", "6c", 0, 0, 0.3374], ["Ba", "18f", 0.0034, 0.3061, 0.5575], ["Y", "6c", 0, 0, 0.1642], ["Si", "18f", 0.0049, 0.3531, 0.4067], ["O", "18f", 0.0032, 0.1952, 0.4254], ["O", "18f", 0.0073, 0.1823, 0.7778], ["O", "18f", 0.0069, 0.8275, 0.8987], ["O", "18f", 0.0253, 0.3974, 0.3366]], "relaxed_in": "r²SCAN", "starting_structure": "a calculated one from the Materials Project"}, "values": {"static_permittivity": 20.2, "electronic_permittivity": 3.26, "ionic_permittivity": 17.0, "refractive_index": 1.8, "principal_refractive_indices": [1.797, 1.797, 1.82], "birefringence": 0.024, "reflectance_below_the_gap": 0.082, "electronic_polarisability_Å3_per_formula_unit": 66.3, "static_permittivity_tensor": [[24.4, 0, 0], [0, 24.4, 0], [0, 0, 11.9]], "electronic_permittivity_tensor": [[3.23, 0, 0], [0, 3.23, 0], [0, 0, 3.31]], "born_charges_e": [{"site": "Ba1", "mean": 2.72, "tensor": [[2.6, -0.02, 0], [0.02, 2.6, 0], [0, 0, 2.95]]}, {"site": "Ba2", "mean": 2.69, "tensor": [[2.72, 0.01, 0], [-0.01, 2.72, 0], [0, 0, 2.64]]}, {"site": "Ba3", "mean": 2.72, "tensor": [[2.68, 0.1, 0.16], [0.09, 2.59, -0.15], [0.2, -0.16, 2.87]]}, {"site": "Y", "mean": 4.03, "tensor": [[4.01, -0.02, 0], [0.02, 4.01, 0], [0, 0, 4.07]]}, {"site": "Si", "mean": 3.07, "tensor": [[3.05, 0.13, 0.02], [0.13, 2.95, -0.07], [0, 0.01, 3.23]]}, {"site": "O1", "mean": -2.04, "tensor": [[-2.22, 0.02, 0.03], [0.04, -2.24, -0.08], [0.07, -0.14, -1.66]]}, {"site": "O2", "mean": -2.21, "tensor": [[-1.94, 0.43, -0.27], [0.46, -2.54, 0.64], [-0.29, 0.62, -2.16]]}, {"site": "O3", "mean": -2.21, "tensor": [[-2.07, 0.53, -0.36], [0.48, -2.5, 0.45], [-0.3, 0.41, -2.06]]}, {"site": "O4", "mean": -2.02, "tensor": [[-1.55, -0.15, 0.04], [-0.15, -1.57, 0.14], [0.05, 0.14, -2.94]]}], "infrared_active_frequencies_cm-1": [29, 66, 76, 90, 100, 108, 115, 118, 124, 132, 133, 145, 154, 154, 167, 177, 196, 203, 220, 236, 247, 259, 328, 348, 378, 381, 469, 479, 494, 498, 531, 541, 832, 849, 856, 870, 882, 953, 991, 1000], "permittivity_that_each_adds": [6.54, 0.0, 0.85, 1.0, 0.04, 0.22, 0.02, 0.22, 1.89, 0.0, 0.99, 0.04, 1.42, 0.4, 0.03, 0.06, 0.07, 0.2, 0.39, 0.08, 0.96, 0.66, 0.01, 0.0, 0.05, 0.0, 0.07, 0.01, 0.07, 0.06, 0.0, 0.03, 0.25, 0.04, 0.02, 0.1, 0.04, 0.01, 0.02, 0.1], "other_optical_frequencies_cm-1": [51, 73, 75, 85, 88, 90, 105, 108, 116, 121, 128, 138, 154, 158, 166, 178, 193, 202, 225, 244, 248, 258, 345, 354, 380, 387, 475, 487, 497, 527, 536, 541, 835, 846, 851, 871, 874, 939, 983, 989], "highest_polar_longitudinal_frequency_cm-1": 1060}, "ground_state": {"method": "r²SCAN", "program": "dft", "energy_above_hull_meV_per_atom": 5, "magnetic_order": "none"}, "notes_on_the_results": {"notes": ["Of the 17.0 that the ions add to the mean permittivity, 6.54 comes from the vibration at 29 cm⁻¹ (kinetic energy 83% Ba and 15% O), 1.89 from that at 124 cm⁻¹ (55% O, 30% Ba and 10% Y) and 1.42 from that at 154 cm⁻¹ (40% Ba, 38% O, 12% Y and 10% Si). The polar vibrations' mean frequency, weighted by what each adds and taken over inverse squares, is 44 cm⁻¹.", "The lowest optical vibration's kinetic energy is 83% Ba and 15% O, and the highest one's 57% O and 43% Si.", "The structure's symmetry forbids piezoelectricity."]}, "run_times": {"this_property": ["r²SCAN DFPT Γ-point phonons, permittivity and Born charges with their ground state (41 atoms, 16 k-points, further k-points of its own for the field's response): 2.4 min on 16 vCPUs (Intel Xeon)."]}}